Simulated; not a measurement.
{"formula": "Tl3VSe4", "space_group": "I-43m", "property": "large polarons", "method": {"name": "r²SCAN+rVV10, by Fröhlich's model and Feynman's solution of it, from the band masses, the Born charges and the vibrations at Γ, with the response to a field in r²SCAN", "program": "dft", "known_error": "In our tests on six simple semiconductors and halides, the electrons' coupling lay within 20% of the value that follows from measurements in five (listed by Devreese, arXiv:cond-mat/0004497) and was half of it in CuCl (whose measured phonon we took from memory), and holes, edges of d or f bands and compounds of Pb, Bi or Po weren't tested."}, "notes": ["Spin–orbit coupling is left out. Where an edge is made of the levels of Tl or Se, other than s levels, it can change that carrier's mass severalfold, and the other values change with the mass.", "Masses are in electron masses, at the polar phonons' energy from each band edge, and α is the Fröhlich coupling. The model leaves out short-range forces, which can trap a carrier whatever its α.", "Here k is in the reciprocal vectors of the cell that is given.", "The remaining notes are on the crystal's structure and ground state.", "The gap in r²SCAN+rVV10 is typically 20 to 30% too narrow, by our tests."], "values": {"electron_frohlich_coupling": 2.64, "electron_polaron_binding_meV": 36, "electron_polaron_mass_m_e": 2.4, "hole_frohlich_coupling": null, "hole_polaron_binding_meV": null, "hole_polaron_mass_m_e": null, "mean_longitudinal_polar_phonon_meV": 13}, "structure": {"cell": {"a": 7.729}, "sites": [["Tl", "6b", 0, 0.5, 0.5], ["V", "2a", 0, 0, 0], ["Se", "8c", 0.1703, 0.1703, 0.1703]], "relaxed_in": "r²SCAN+rVV10", "starting_structure": "a calculated one from the Materials Project"}, "ground_state": {"method": "r²SCAN+rVV10", "program": "dft", "energy_above_hull_meV_per_atom": 0, "magnetic_order": "none"}, "notes_on_the_results": {"notes": ["ε∞ is 8.59 and ε₀ is 20.6, and 1/ε∞ − 1/ε₀, as a mean over directions, is 0.0678. The longitudinal polar modes that screen most lie at about 12 meV.", "Electrons, at N: the conductivity mass is 1.4, and α uses ⟨√m⟩² = 1.4. Summed over the polar modes, α is 2.64, and with a mean phonon of 13 meV the length √(ħ/2mω) is 14.2 Å. The polaron is bound by 36.1 meV, and its mass is 2.4.", "Holes, at N: the conductivity mass is 0.87, and α uses ⟨√m⟩² = 1.1. Summed over the polar modes, α is 2.28, and with a mean phonon of 13 meV the length √(ħ/2mω) is 16.4 Å. The polaron is bound by 31.0 meV, and its mass is 1.6. With the band's anisotropy, the coupling is taken to add to the polaron's mass as α = 2.88 would in a round band. By direction and band, the masses run from about 0.43 to 4.5 or more, so one mass stands for them only roughly. None of these numbers for the holes counts as a value, since in r²SCAN+rVV10 another valley at a point near k = (0.93, 0, 0), or a flat stretch of the band, lies within 0.05 eV of their edge, and the model leaves that out."]}, "run_times": {"this_property": ["r²SCAN+rVV10 finite-difference Γ-point phonons with their ground state (8 atoms, 4×4×4 k-mesh): 24 s on 16 vCPUs (AMD EPYC).", "r²SCAN DFPT permittivity and Born charges with their ground state (8 atoms, 4×4×4 k-mesh, further k-points of its own for the field's response): 50 s on 4 vCPUs (AMD EPYC).", "r²SCAN+rVV10 single point with band energies, 3 runs (8 atoms, 4×4×4 k-mesh): from 9 s (bands at 7 k-points) to 18 s (bands at 49 k-points) on 4 vCPUs (AMD EPYC), summing to 37 s.", "Together these used 12 vCPU-minutes."]}}